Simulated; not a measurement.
{"material": "amorphous Al₅₃Hf₄₇ oxynitride with 42% N", "nominal_atomic_percent": {"Al": 21.78, "Hf": 19.31, "N": 24.74, "O": 34.17}, "how_its_cells_were_made": "The learned potential PET-MAD-S 1.6 cooled 6 melts of about 101 atoms (starting temperature 4100 to 4400 K) at 90 to 97 K/ps, with its pressure corrected to DFT's, to 45% of their starting temperature, and then to 300 K in a few ps. VASP, in r²SCAN+rVV10 without spin, then relaxed each glass's atoms and volume at 0 K. Springs kept the hot anions from pairing. So fast a quench leaves more disorder than a real glass has, and the composition may really crystallise or unmix.", "cell": "Number 2 of 6. One cell's values scatter about the glass's.", "atoms_in_the_cell": {"Al": 23, "Hf": 19, "N": 25, "O": 35}, "structure": {"method": "A learned potential's quench, last relaxed in r²SCAN+rVV10 by our DFT code.", "cubic_cell_side_angstrom": 10.748, "positions_angstrom": {"Al": [[10.04, 4.64, 7.08], [9.6, 9.65, 7.82], [10.66, 7.08, 9.44], [7.95, 3.45, 9.17], [1.78, 8.51, 1.14], [3.32, 6.48, 3.51], [8.52, 6.99, 2.33], [7.76, 5.68, 4.95], [5.14, 8.75, 7.77], [9.24, 9.26, 0.11], [4.94, 2.87, 6.25], [1.47, 0.23, 8.93], [8.49, 9.99, 2.89], [5.27, 5.61, 1.17], [4.0, 10.07, 10.43], [9.15, 0.99, 9.61], [5.71, 4.75, 4.03], [3.44, 9.56, 3.67], [7.62, 5.51, 0.31], [8.28, 1.92, 6.67], [10.31, 2.96, 0.88], [1.5, 5.61, 5.31], [10.23, 0.2, 5.11]], "Hf": [[6.04, 8.69, 1.95], [4.41, 2.22, 2.85], [4.47, 5.98, 6.9], [0.65, 5.79, 1.92], [2.82, 6.76, 9.56], [6.19, 8.07, 4.98], [9.79, 8.0, 4.95], [6.39, 0.6, 8.06], [0.95, 3.16, 3.97], [2.37, 3.45, 7.6], [6.44, 1.25, 0.69], [6.0, 0.37, 4.8], [8.2, 6.88, 8.01], [8.26, 2.51, 3.35], [0.44, 10.73, 2.32], [4.86, 3.71, 9.8], [2.03, 8.23, 6.78], [2.01, 0.5, 6.14], [2.37, 2.36, 0.53]], "N": [[7.93, 7.31, 4.11], [5.34, 10.3, 0.93], [6.48, 1.73, 2.75], [0.92, 1.14, 4.47], [8.41, 0.49, 7.88], [6.66, 6.81, 1.26], [5.71, 9.76, 6.29], [4.21, 5.57, 10.45], [3.14, 6.45, 5.43], [4.56, 4.02, 7.6], [4.48, 2.34, 0.79], [6.44, 2.23, 9.34], [1.7, 5.04, 3.56], [4.63, 8.12, 3.46], [0.12, 9.29, 0.99], [9.07, 2.67, 10.37], [3.73, 7.66, 7.91], [6.87, 9.72, 3.66], [9.14, 8.19, 9.33], [0.14, 9.94, 6.48], [5.94, 5.97, 5.38], [6.43, 1.81, 6.34], [7.49, 4.29, 3.86], [0.76, 4.05, 6.07], [9.98, 9.68, 3.83]], "O": [[0.58, 7.05, 5.79], [8.82, 3.35, 7.53], [8.68, 8.41, 6.69], [3.36, 2.05, 6.3], [8.89, 1.49, 5.08], [9.18, 5.78, 1.08], [1.04, 6.76, 0.05], [8.85, 5.72, 6.3], [2.43, 2.48, 2.64], [4.56, 5.29, 2.77], [2.31, 9.85, 2.36], [0.98, 4.03, 0.75], [6.27, 7.36, 7.62], [9.09, 0.81, 2.32], [4.2, 0.46, 3.91], [2.49, 10.08, 7.79], [4.79, 3.34, 4.54], [1.31, 1.67, 7.87], [8.29, 8.73, 1.63], [2.63, 0.49, 10.27], [10.09, 3.33, 2.69], [1.13, 7.89, 8.53], [10.19, 6.87, 3.13], [6.39, 4.24, 0.65], [2.65, 9.49, 5.23], [7.57, 5.21, 9.28], [8.11, 10.71, 10.63], [10.07, 5.72, 8.48], [3.12, 8.56, 10.7], [10.51, 10.61, 9.28], [2.88, 3.15, 9.52], [2.35, 5.42, 8.07], [2.21, 7.16, 2.24], [0.56, 1.48, 0.92], [5.14, 10.01, 9.01]]}}, "density": {"method": "The volume that VASP's r²SCAN+rVV10 gave after the learned potential's quench.", "known_error": "It was 4% from the measured density (root mean square) in 45 oxide glasses and dense films.", "g_per_cm3": 6.58}, "thermal_conductivity": {"method": "Calculated by the harmonic theory of Allen and Feldman, in r²SCAN+rVV10 without spin, by our plane-wave PAW DFT code. That relaxed the cell's atoms again at its volume, to 0.003 eV/Å, and found its force constants by perturbation theory, at 500 eV and Γ. They were interpolated to 4×4×4 wavevectors, with the long-ranged forces of the Born charges. A mode's diffusivity sums its couplings to the others by the heat flux, and we gave that sum's delta function a Gaussian's standard deviation of 1.3 meV, which is four spacings of the lower half of the modes. The modes have Bose–Einstein statistics, and the structure is frozen at every temperature. Anharmonicity, the long free paths of sound waves, any electrons' heat and a film's interfaces are left out.", "known_error": "It usually reads low, and it failed its check on films. For about 55 bulk oxide glasses at room temperature, it gave a median 0.8 of the measured value, and 0.65 to 1.1 for eight in ten. About a quarter of those were measured as diffusivities, which we multiplied by our own heat capacities. For 19 oxide and nitride films the median was 0.8 too, but that range was 0.5 to 1.6, and it predicted the changes between one laboratory's films no better than assuming none. In–Zn and In–Ga–Zn oxides read 0.45 to 0.75, and no oxide of Hf or Zr could be checked. Other temperatures are nearly unchecked, and the cold values can be much lower still, as Si₃N₄'s was at 100 K.", "at_300_k_w_per_m_k": 0.807, "along_x_y_and_z_at_300_k_w_per_m_k": [0.767, 0.827, 0.827], "by_temperature_w_per_m_k": {"100 K": 0.355, "150 K": 0.512, "200 K": 0.638, "250 K": 0.735, "300 K": 0.807, "400 K": 0.903, "500 K": 0.958, "600 K": 0.992}}, "dielectric_response": {"method": "Perturbation theory in r²SCAN+rVV10 by our DFT code, on a shifted 2×2×2 mesh, with the ions' part from the harmonic modes at Γ. One soft mode can dominate that part in a cell.", "known_error": "These weren't themselves checked against measurements. In 356 oxide cells both constants were a median 2% above those of a method in VASP, whose static constant erred by about 25% against measured oxides. That one was 1.6 to 1.8 times too high for five of nine films with much La or Zr, and only 0.4 to 0.6 of the four highest measured constants, those of Nb₂O₅, SrTa₂O₆, LaLuO₃ and a bismuth borate.", "electronic_dielectric_constant": 4.52, "static_dielectric_constant": 16.2, "mean_born_charges_e": {"Al": 2.8, "Hf": 4.59, "N": -2.8, "O": -2.33}}, "run_times": ["r²SCAN+rVV10 relaxation, perturbation theory with a field and Allen–Feldman sums in our DFT code (102 atoms): 608 s on 16 vCPUs (AMD EPYC)."]}